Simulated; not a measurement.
{"formula": "Na4Mn2O5", "space_group": "Fddd", "property": "phonon spectrum", "method": {"name": "harmonic phonons by finite displacements in r²SCAN+U", "program": "The DFT code for the forces and phonopy 4.13 for the interpolation, with our own scripts for the force constants and sums", "known_error": "In our tests of r²SCAN on magnetic insulators, mostly with a U, the highest optical frequency at Γ, without any longitudinal shift, was typically 1% from the measured one and at worst 35% (17 crystals), and the entropy, which lacks the spins' part, up to 22% too low (4)."}, "notes": ["The force constants are from frozen waves at 5 distinct wavevectors, on a superlattice that is at least 10 Å across.", "The LO–TO splitting is from Born charges and ε∞ found by perturbation theory with PBEsol+U, on the crystal as relaxed in PBEsol+U, with a U of 3.9 eV on Mn, so the longitudinal modes and the highest frequency are less sure than the rest.", "The optical frequencies at Γ are without the shift of the longitudinal modes.", "The sums over the modes are given whether or not the crystal survives to each temperature, and leave out anharmonicity, thermal expansion and the spins' part.", "An instability between the calculated wavevectors could be missed, as could a weak one to a uniform strain.", "The Debye temperature is that of a Debye spectrum with the same mean frequency, and can lie far from the usual one, which rests on the sound waves.", "The dispersion's lines are in the reciprocal axes of the conventional cell, and run from Γ up to the wave that doubles the primitive cell. A point with * is interpolated, which is least sure for the lowest branches, and can make a real mode imaginary. At ζ = 0 the longitudinal modes have their shift for that direction.", "Wavevectors q are in the reciprocal axes of the conventional cell. After ≡ comes the shortest equivalent one.", "The remaining notes are on the crystal's structure and ground state.", "In our tests on oxides, the gap in r²SCAN with a U missed measured ones by 0.5 eV on average, and was about as often too wide as too narrow.", "r²SCAN+U can choose the wrong magnetic order, or give one to a crystal that really has none."], "structure": {"origin_choice": 2, "cell": {"a": 5.738, "b": 9.353, "c": 19.584}, "sites": [["Na", "32h", 0.1214, 0.3746, 0.4651], ["Mn", "16f", 0.125, 0.3462, 0.125], ["O", "8a", 0.125, 0.125, 0.125], ["O", "16g", 0.125, 0.125, 0.3096], ["O", "16g", 0.125, 0.125, 0.4414]], "relaxed_in": "r²SCAN+U (U = 1.7 eV on Mn)", "starting_structure": "a measured one from the Crystallography Open Database"}, "values": {"has_imaginary_modes": false, "highest_frequency_cm-1": 646, "optical_frequencies_at_gamma_cm-1": [99, 121, 137, 145, 148, 153, 160, 167, 194, 196, 197, 197, 199, 204, 216, 226, 240, 242, 246, 246, 249, 252, 254, 262, 265, 269, 271, 273, 273, 273, 279, 279, 291, 291, 305, 322, 324, 355, 366, 372, 372, 385, 387, 398, 402, 416, 422, 425, 425, 433, 435, 453, 457, 495, 497, 527, 530, 556, 584, 588, 588, 604, 637], "highest_longitudinal_frequency_at_gamma_cm-1": 642, "frequencies_at_zone_boundary_cm-1": {"q = (0, 0, 1)": [65, 65, 67, 67, 115, 115, 140, 140, 159, 159, 194, 194, 195, 195, 196, 196, 203, 203, 224, 224, 242, 242, 244, 244, 263, 263, 268, 268, 271, 271, 273, 273, 280, 280, 289, 289, 299, 299, 327, 327, 361, 361, 374, 374, 385, 385, 401, 401, 415, 415, 433, 433, 434, 434, 455, 455, 496, 496, 530, 530, 588, 588, 592, 592, 646, 646], "q = (0, 1, 0)": [72, 72, 126, 126, 145, 145, 158, 158, 170, 170, 179, 179, 188, 188, 195, 195, 200, 200, 205, 205, 224, 224, 228, 228, 239, 239, 268, 268, 271, 271, 279, 279, 288, 288, 298, 298, 302, 302, 312, 312, 340, 340, 396, 396, 398, 398, 400, 400, 425, 425, 426, 426, 452, 452, 491, 491, 497, 497, 537, 537, 581, 581, 589, 589, 590, 590], "q = (1, 0, 0) ≡ (0, 1, 1)": [75, 75, 133, 133, 142, 142, 157, 157, 170, 170, 176, 176, 193, 193, 194, 194, 201, 201, 214, 214, 217, 217, 225, 225, 243, 243, 255, 255, 271, 271, 281, 281, 288, 288, 298, 298, 304, 304, 312, 312, 340, 340, 397, 397, 397, 397, 402, 402, 423, 423, 426, 426, 452, 452, 488, 488, 509, 509, 529, 529, 580, 580, 588, 588, 594, 594], "q = (1/2, 1/2, 1/2)": [106, 122, 132, 154, 154, 158, 164, 172, 175, 179, 186, 187, 192, 199, 199, 199, 210, 212, 218, 220, 226, 229, 237, 241, 245, 249, 254, 255, 266, 267, 273, 276, 280, 282, 285, 288, 290, 297, 299, 300, 318, 322, 361, 366, 401, 406, 413, 416, 428, 428, 446, 449, 452, 454, 498, 502, 517, 526, 543, 552, 555, 556, 590, 596, 614, 618]}, "dispersion_cm-1": {"(ζ, 0, 0)": {"ζ = 0": [0, 0, 0, 99, 121, 137, 145, 148, 153, 164, 167, 194, 196, 197, 197, 199, 204, 216, 226, 240, 242, 246, 246, 249, 252, 254, 262, 265, 269, 271, 273, 273, 273, 279, 279, 291, 291, 305, 322, 324, 355, 366, 372, 372, 385, 398, 399, 402, 416, 422, 425, 425, 433, 435, 457, 495, 497, 527, 530, 556, 584, 588, 588, 604, 637, 642], "ζ = 1/2*": [96, 126, 139, 142, 164, 168, 171, 174, 180, 180, 187, 191, 194, 196, 197, 198, 203, 208, 217, 220, 222, 224, 231, 234, 246, 256, 257, 259, 263, 270, 270, 272, 278, 282, 285, 289, 294, 295, 297, 305, 336, 338, 340, 348, 404, 410, 413, 418, 431, 431, 446, 446, 451, 458, 489, 514, 518, 528, 541, 547, 557, 557, 587, 595, 596, 638], "ζ = 1": [75, 75, 133, 133, 142, 142, 157, 157, 170, 170, 176, 176, 193, 193, 194, 194, 201, 201, 214, 214, 217, 217, 225, 225, 243, 243, 255, 255, 271, 271, 281, 281, 288, 288, 298, 298, 304, 304, 312, 312, 340, 340, 397, 397, 397, 397, 402, 402, 423, 423, 426, 426, 452, 452, 488, 488, 509, 509, 529, 529, 580, 580, 588, 588, 594, 594]}, "(0, ζ, 0)": {"ζ = 0": [0, 0, 0, 99, 121, 137, 145, 148, 153, 160, 167, 194, 196, 197, 197, 199, 204, 216, 240, 242, 244, 246, 246, 249, 252, 254, 262, 265, 269, 271, 273, 273, 273, 279, 279, 291, 291, 305, 322, 324, 366, 372, 372, 385, 387, 389, 399, 402, 416, 422, 425, 425, 435, 453, 457, 495, 497, 517, 527, 530, 556, 584, 588, 588, 604, 637], "ζ = 1/2*": [49, 69, 91, 110, 139, 143, 147, 150, 154, 155, 167, 183, 184, 185, 185, 208, 212, 219, 230, 230, 230, 232, 239, 242, 244, 250, 251, 263, 267, 275, 279, 283, 284, 284, 285, 294, 294, 305, 314, 320, 355, 356, 383, 391, 392, 393, 399, 402, 421, 424, 425, 426, 454, 457, 457, 496, 496, 512, 532, 534, 565, 579, 584, 590, 600, 621], "ζ = 1": [72, 72, 126, 126, 145, 145, 158, 158, 170, 170, 179, 179, 188, 188, 195, 195, 200, 200, 205, 205, 224, 224, 228, 228, 239, 239, 268, 268, 271, 271, 279, 279, 288, 288, 298, 298, 302, 302, 312, 312, 340, 340, 396, 396, 398, 398, 400, 400, 425, 425, 426, 426, 452, 452, 491, 491, 497, 497, 537, 537, 581, 581, 589, 589, 590, 590]}, "(0, 0, ζ)": {"ζ = 0": [0, 0, 0, 99, 121, 137, 145, 148, 153, 160, 167, 195, 196, 197, 197, 199, 204, 216, 226, 240, 242, 246, 246, 249, 252, 262, 265, 265, 269, 271, 273, 273, 273, 279, 279, 291, 305, 311, 322, 324, 355, 366, 372, 372, 385, 387, 398, 402, 422, 425, 425, 427, 433, 435, 453, 457, 495, 497, 530, 531, 584, 588, 588, 604, 637, 640], "ζ = 1/2*": [33, 34, 60, 90, 99, 135, 148, 152, 155, 161, 168, 195, 195, 196, 197, 200, 203, 213, 215, 238, 241, 244, 246, 247, 255, 267, 268, 268, 269, 269, 272, 272, 277, 279, 281, 294, 302, 303, 324, 328, 357, 364, 373, 373, 385, 387, 399, 402, 417, 419, 430, 432, 433, 435, 454, 456, 495, 497, 530, 530, 586, 588, 588, 600, 642, 643], "ζ = 1": [65, 65, 67, 67, 115, 115, 140, 140, 159, 159, 194, 194, 195, 195, 196, 196, 203, 203, 224, 224, 242, 242, 244, 244, 263, 263, 268, 268, 271, 271, 273, 273, 280, 280, 289, 289, 299, 299, 327, 327, 361, 361, 374, 374, 385, 385, 401, 401, 415, 415, 433, 433, 434, 434, 455, 455, 496, 496, 530, 530, 588, 588, 592, 592, 646, 646]}}, "density_of_states": {"bin_width_cm-1": 40, "percent_of_modes": [0, 1, 3, 6, 13, 12, 13, 12, 4, 4, 10, 4, 4, 5, 6, 3, 0]}, "mean_frequency_cm-1": 319, "mean_frequency_by_element_cm-1": {"Na": 228, "Mn": 285, "O": 406}, "debye_temperature_of_the_mean_frequency_K": 612, "widest_gap_cm-1": 0, "zero_point_energy_meV_per_atom": 59.4, "vibrational_free_energy_meV_per_atom": {"50 K": 59, "100 K": 58, "200 K": 50, "298 K": 34, "600 K": -54, "1000 K": -226}, "vibrational_entropy_J_per_K_mol_atoms": {"50 K": 0.6, "100 K": 3.7, "200 K": 12.2, "298 K": 19.5, "600 K": 35.0, "1000 K": 47.3}, "isochoric_heat_capacity_J_per_K_mol_atoms": {"50 K": 1.9, "100 K": 7.9, "200 K": 16.4, "298 K": 20.2, "600 K": 23.6, "1000 K": 24.4}, "isochoric_specific_heat_at_298_K_J_per_g_K": 0.788, "mean_on_site_force_constant_N_per_m": {"Na": 77, "Mn": 325, "O": 173}, "rms_displacement_along_one_axis_at_298_K_Å": {"Na": 0.095, "Mn": 0.065, "O": 0.081}, "rms_displacement_along_one_axis_at_0_K_Å": {"Na": 0.06, "Mn": 0.038, "O": 0.056}, "rms_displacement_by_axis_at_298_K_Å": {"Na": {"a": 0.096, "b": 0.098, "c": 0.091}, "Mn": {"a": 0.062, "b": 0.069, "c": 0.063}, "O": {"a": 0.077, "b": 0.092, "c": 0.072}}}, "ground_state": {"method": "r²SCAN+U", "program": "dft", "energy_above_hull_meV_per_atom": 0, "magnetic_order": "antiferromagnetic"}, "notes_on_the_results": {"notes": ["The zone's boundary is listed only where a wave doubles the cell. The softest mode there has 43% of its kinetic energy on Mn, 29% on Na and 28% on O, and moves the atoms mostly along a.", "The spectrum has no gap wider than 6 cm⁻¹.", "The forces are those of its calculated antiferromagnetic order at 0 K."]}, "run_times": {"this_property": ["r²SCAN+U single point, 83 runs (spin-polarised): from 21 s (22 atoms, 96 k-points) to 81 s (44 atoms, 48 k-points) on 16 vCPUs (AMD EPYC), summing to 77 min.", "PBEsol+U single point, 4 runs (22 atoms, spin-polarised): from 12 s (20 k-points, light settings) to 21 s (48 k-points) on 4 vCPUs (AMD EPYC), summing to 65 s.", "PBEsol+U single point (22 atoms, 189 k-points, spin-polarised): 19 s on 16 vCPUs (AMD EPYC).", "PBEsol+U search for the lowest filling of the orbitals, 2 runs (22 atoms, 15 k-points, spin-polarised, light settings): 12 s each on 4 vCPUs (AMD EPYC).", "PBEsol+U relaxation (22 atoms, 48 k-points, spin-polarised, 5 steps): 15 s on 16 vCPUs (AMD EPYC).", "PBEsol+U single point with band energies, 3 runs (22 atoms, 189 k-points, spin-polarised): from 23 s (bands at 40 k-points) to 27 s (bands at 61 k-points) on 16 vCPUs (AMD EPYC), summing to 76 s.", "PBEsol+U DFPT permittivity and Born charges with their ground state (22 atoms, 75 k-points, further k-points of its own for the field's response, spin-polarised): 64 s on 16 vCPUs (AMD EPYC).", "phonopy, phonon spectrum and thermal properties from given force constants (22 atoms): 5 s on 4 vCPUs (AMD EPYC).", "phonopy, phonon density of states from given force constants (22 atoms): 3 s on 4 vCPUs (AMD EPYC).", "phonopy, phonon dispersion from given force constants (22 atoms): 2 s on 4 vCPUs (AMD EPYC).", "Together these used 21 vCPU-hours."]}}